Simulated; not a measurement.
{"formula": "AgCrTaS4", "space_group": "Imma", "property": "magnetic ground state among collinear orders", "method": {"name": "r²SCAN", "program": "dft", "known_error": "On metals of V to Ni other than oxides and halides in our tests, it told rightly whether a magnet has a net moment or is an antiferromagnet in 82 of 96, made strong magnets' net moments 14% too large on average, and gave moments to 13 of 22 that have no magnetic order. Its competing phases and elements may have used any of our builds. Put on one zero, their energies agreed within 0.13 meV per atom in nine of ten, but about one magnetic run in fifty ended in another state."}, "notes": ["The moments are spins alone, and a site's is that within a sphere whose radius is about 0.4 of its atom's shortest bond.", "A label such as S2 counts that element's sites, in the structure's order.", "The values with spin–orbit coupling rest on a further run, with no atom moved and the spins started along c. All the others leave it out.", "The polarisation is averaged over about 0.1 eV.", "Moments that are too large can reverse the polarisation's sign, as they do in iron.", "In our tests r²SCAN made most magnetic metals' net moments too large, a few by over half. A weak moment can be several times too large, and even a large one may not be real.", "Without a U, r²SCAN can turn an insulating sulfide or selenide with moments into a metal, as r²SCAN did GaV₄S₈ in our tests, though most such metals had no gap in HSE06 either."], "caution": "Some of these results are doubtful; see the notes after them.", "values": {"magnetic_order": "ferromagnetic", "kind_of_order_is_decided_in_this_method": true, "net_moment_μB_per_formula_unit": 3.47, "magnetisation_T": 0.29, "site_moments_μB": {"Cr": 2.95, "Ta": 0.22, "S2": -0.06}, "spin_polarisation_at_fermi_level_percent": 49, "with_spin_orbit": {"sizes_of_spin_moments_μB": {"Cr": 2.95, "Ta": 0.21}, "net_spin_moment_μB_per_formula_unit": 3.46}, "without_it_on_the_same_k_points": {"sizes_of_spin_moments_μB": {"Cr": 2.96, "Ta": 0.23}, "net_spin_moment_μB_per_formula_unit": 3.51}, "list_of_orders": [{"order": "parallel spins", "energy_meV_per_magnetic_atom": 0}, {"order": "spins opposed in none of the Cr–Cr pairs at 3.72 Å, half at 6.31 Å and all at 7.08 Å", "energy_meV_per_magnetic_atom": 8.0}, {"order": "spins opposed in half of the Cr–Cr pairs at 3.72 Å, half at 6.31 Å and none at 7.08 Å", "energy_meV_per_magnetic_atom": 12.1}, {"order": "spins opposed in none of the Cr–Cr pairs at 3.72 Å, half at 6.31 Å and none at 7.08 Å", "energy_meV_per_magnetic_atom": 15.9}, {"order": "spins opposed in all of the Cr–Cr pairs at 3.72 Å, all at 6.31 Å and none at 7.08 Å", "energy_meV_per_magnetic_atom": 27}]}, "structure": {"cell": {"a": 7.084, "b": 7.443, "c": 10.447}, "sites": [["Ag", "4e", 0, 0.25, 0.6274], ["Cr", "4a", 0, 0, 0], ["Ta", "4c", 0.25, 0.25, 0.25], ["S", "8h", 0, 0.0174, 0.235], ["S", "8i", 0.225, 0.25, 0.0154]], "relaxed_in": "r²SCAN", "starting_structure": "a calculated one from the Alexandria database"}, "ground_state": {"method": "r²SCAN", "program": "dft", "energy_above_hull_meV_per_atom": 69}, "notes_on_the_results": {"notes": ["By their coarse meshes of k-points, the list's energies can be several meV off.", "This is the lowest state found from 12 collinear starts. The list's distances and energies, per Cr, are from rougher runs with fewer k-points, on the structure relaxed from parallel spins. With the two compared states relaxed and with the full k-points, the best other state lies 8.1 meV per Cr higher. The list leaves out further states, from +19.2 up."]}}